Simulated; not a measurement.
{"formula": "Sc5Ni2", "space_group": "Ibam", "property": "optical response and colour of a metal", "method": {"name": "r²SCAN", "program": "dft", "known_error": "In our tests on 21 metals, its reflectance near 633 nm missed the measured one by 4 percentage points in the median, but by 19 to 28 in copper, TiN and AuAl₂, and in an earlier test by 38 in VN."}, "notes": ["The spectrum is that of independent particles, without local fields or spin–orbit coupling. The free electrons' damping isn't calculated, but taken as 0.1 eV. The transitions between bands are smeared by 0.1 eV, and their lifetimes, which would smooth peaks and dips, are left out.", "A reflectance is a flat surface's at normal incidence, and the colour is that of its mirror reflection in daylight. They and ε are means over polarisations. The film is free-standing and has that mean ε, and the sunlight is AM1.5G. The sphere is far smaller than the wavelength, and a value for a range is a mean over photon energy. The dip is the lowest clear local minimum from 390 to 750 nm, and its place is only rough.", "The lowest plasmon is taken as the first energy at which ε₁ rises through zero with an ε₂ under 2, or under 5 if that zero is sharp. The strongest peak of energy loss can lie far higher. Over 8 eV ε₁ often grazes zero, so the plasmon can be many eV wide, and another zero could have counted. Its energy hasn't been tested against measurement."], "caution": "The crystal's structure or ground state is in some doubt; see the notes after the results.", "values": {"unscreened_plasma_energy_of_free_electrons_eV": 1.88, "least_unscreened_plasma_energy_over_polarisations_eV": 1.56, "polarisation_of_plasmon_and_onset": "along a", "lowest_plasmon_eV": 12.92, "interband_onset_eV": null, "reflectance_percent": {"450 nm": 48, "550 nm": 48, "633 nm": 50, "650 nm": 51}, "permittivity_at_633_nm": {"ε1": 1.8, "ε2": 18}, "dip_in_reflectance": {"wavelength_nm": 520, "reflectance_percent": 47}, "interband_ε2": {"0.5 eV": 42, "0.75 eV": 32, "1 eV": 23, "1.25 eV": 25, "1.5 eV": 26, "2 eV": 18, "3 eV": 14, "5 eV": 6.0}, "colour_CIELAB": {"L*": 75, "a*": 2, "b*": 0, "C*": 2}, "sunlight_absorbed_by_an_opaque_piece_percent": 48, "daylight_through_a_10_nm_film_percent": 27, "width_of_hyperbolic_range_eV": 0.0, "absorption_of_a_small_sphere_in_water_um2_per_um3": {"400 to 700 nm": 15, "700 to 1350 nm": 5.0}, "mean_interband_ε2_from_800_to_2500_nm": 29}, "structure": {"cell": {"a": 6.284, "b": 13.823, "c": 6.23}, "sites": [["Sc", "4a", 0, 0, 0.25], ["Sc", "8g", 0, 0.2233, 0.25], ["Sc", "8j", 0.131, 0.4094, 0], ["Ni", "8j", 0.2464, 0.1252, 0]], "relaxed_in": "r²SCAN", "starting_structure": "a calculated one from the Alexandria database"}, "ground_state": {"method": "r²SCAN", "program": "dft", "energy_above_hull_meV_per_atom": 36, "magnetic_order": "none"}, "notes_on_the_results": {"notes": ["The free electrons' plasma energy is 1.88 eV (2.4 along a, 1.6 along b and 1.6 along c). The plasmon is given for light polarised along a, where the crystal conducts best. That polarisation's ε₁ first rises through zero at 0.47 eV, but with an ε₂ of 49 that is too damped to count as a plasmon. The lowest zero that is sharp, or has little loss, is the plasmon at 12.92 eV.", "For light polarised along a, the ε₂ of the transitions between bands is already over 1 at 0.3 eV, the lowest energy that is looked at, so no onset is given. A clear window, in which it stays under 1 just above the plasmon, is looked for only where the plasmon lies under 5 eV.", "At 633 nm, by axis, ε is 1.4 + 23i along a, −0.13 + 18i along b and 4.2 + 13i along c. Depending on the polarisation, it reflects 55% along a, 52% along b and 42% along c, a contrast of 13 points.", "The absorption of a small sphere of it in water has no strong, clear peak between 0.5 and 5 eV, but rises to 86 μm² per μm³ by 5 eV. The sphere's plasmon needs ε₁ near −3.5 and a small ε₂.", "From 2.54 eV to 3.27 eV, ε₁ is negative for one polarisation and positive for another, and that is the widest of several such stretches. But to count as hyperbolic it has to be larger in size than ε₂ in both, and no such range is 0.05 eV wide. Within that stretch it comes nearest at 3.04 eV, where ε is 0.57 + 15i along a, −2.4 + 13i along b and 2.6 + 14i along c.", "The remaining notes are on the crystal's structure and ground state.", "Another structure of this formula, one from Alexandria in space group C2/c, lies 26 meV per atom below the crystal."]}, "run_times": {"this_property": ["r²SCAN single point with independent-particle optics (14 atoms, 245 k-points, 241 bands, k·p interpolation between the k-points): 7.8 min on 4 vCPUs (Intel Xeon)."]}}